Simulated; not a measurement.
{"material": "ZrO2 with Sc on 12.5% of the cation sites and compensating vacancies on 3.12% of the O sites, as a (001) film at 0% biaxial strain", "wanted": "its permittivity, stiffness and piezoelectric constants", "series": ["ZrO2 with 2n Sc on cation sites and n anion vacancies, in a cell of 32 formula units, as a (001) film at 0% strain: the number n changes", "Fluorite oxides with 4 Sc on cation sites and 2 anion vacancies, in a cell of 32 formula units, as a (001) film at 0% strain: the host changes", "ZrO2 with 4 X on cation sites and 2 anion vacancies, in a cell of 32 formula units, as a (001) film at 0% strain: the element X changes", "ZrO2 with 4 Sc on cation sites and 2 anion vacancies, in a cell of 32 formula units, as a (001) film: the strain changes"], "method": "Plane-wave PAW DFT in our DFT code, at 0 K, in a neutral periodic cell of 32 formula units, Zr28Sc4O62, with a smooth cutoff centred at 570 eV (510 in HSE06). Structures were searched with the learned potential PET-MAD, and relaxed on the forces of r²SCAN+rVV10. The cations are in one fixed quasi-random arrangement. Vacancies and guest anions are on the lowest sites that a search of each stress-free phase found. The search for the tetragonal phase leans against forms in which Hf and Zr lose their eighth bond, so such a form can lie lower. The film is a bulk cell with no surfaces, whose plane is held at this strain from the same composition's stress-free polar phase (positive is tensile). It can stretch and shear out of that plane. The other phases are clamped to that plane, each in the lowest of the orientations that fit it best. One that wasn't found may last in an orientation that fits less well. Values in r²SCAN, PBEsol and LDA are each relaxed again in that functional, on its own lattice. Gaps are between the last filled and the first empty level on four k-points that include Γ, after a search for lower electronic states, and HSE06's are on the r²SCAN+rVV10 structures. Optical permittivities and Born charges are by perturbation theory, on k-points that our DFT code refines. The ions' harmonic response, the stiffness and the Berry phases are by finite differences on the k-point (¼, ¼, ¼).", "definitions": "Permittivities are relative and at fixed strain, stiffnesses are at fixed field, and piezoelectric constants are the proper ones. All are those of one domain, with no part from moving walls, hopping defects or a change of phase. Axes 1, 2 and 3 are x, y and z, which lie along or near each cell's a, b and c. In the polar phase a is the long axis, and c points along the polarisation as counted from the fluorite structure. The tetragonal phase has a cell like the fluorite's, and its fourfold axis is that of its largest shift, which is usually a. d33f is along the normal of the film, with the plane across it clamped. A mean is a third of the trace. Stiffnesses are the slopes of the stress in the strained state, and C13 is that of σ3. The effective polar frequency is that at which one vibration with all the Born charges' strength would give the ions' part of the permittivity. The shifts are means along axis 3, for a field or a strain along it, and linearity is tested only there. Coordinations are Hoppe's effective ones.", "known_errors": ["Mean errors of r²SCAN+rVV10 against measurements at room temperature, with marks that were set beforehand: monoclinic and polar fluorites' static permittivity, 17% on 4 values (mark 25%); bulk yttria-stabilised zirconia's static permittivity, 21% on 4 values (mark 20%) and 44% on 1 change with doping, which misses; doped tetragonal and cubic films' static permittivity, 41% on 6 values (mark 25%), which misses; yttria-stabilised zirconia's optical permittivity, 9% on 1 value (mark 10%).", "For HfO2 and its alloys alone, the sizes were off by these amounts: static permittivity −31 to +145% (8 values).", "For ZrO2 and its alloys alone, the sizes were off by these amounts: static permittivity −11 to +27% (6 values); optical permittivity +9% (1 value).", "Laboratories differ by up to about half on these permittivities. Stiffnesses, piezoelectric constants, strained films and uncompensated vacancies weren't checked against measurements.", "Against denser k-meshes, in one or two doped cells, the semilocal permittivities, stiffnesses and e33 moved by 0.2% at most, and the shears' e by under 2%, but the one k-point splits tetragonal HfO2's two equal principal values by up to 6%.", "In 16 polar cells VASP, along our DFT code's patterns of shifts, differed on average by 2.9% in the ions' part of ε33, 3.7% in e33 and 0.6% in C33.", "In 3 doped hafnias, the standard deviation between two or three quasi-random arrangements was 0 to 2% in the monoclinic phase's mean static permittivity, 1 to 5% in the polar one's, 18 to 39% in the tetragonal one's and 7 to 43% in e33.", "In 5 doped zirconias, the standard deviation between two or three quasi-random arrangements was 0 to 1% in the monoclinic phase's mean static permittivity, 1 to 10% in the polar one's, 2 to 7% in the tetragonal one's and 3 to 32% in e33."], "doubts": ["Some of these results are doubtful; see the notes after them."], "phases": {"polar orthorhombic (Pca2₁)": {"mean_static_permittivity": {"r²SCAN+rVV10": 31.2, "r²SCAN": 29.6, "PBEsol": 31.9, "LDA": 39.0}, "static_permittivity_normal_to_the_film": {"r²SCAN+rVV10": 45.3, "r²SCAN": 39.7, "PBEsol": 44.4, "LDA": 64.1}, "static_permittivity_11_22_33": {"r²SCAN+rVV10": [21.3, 26.9, 45.3], "r²SCAN": [21.6, 27.6, 39.7], "PBEsol": [22.6, 28.7, 44.4], "LDA": [22.6, 30.4, 64.1]}, "mean_optical_permittivity": {"r²SCAN+rVV10": 4.94, "r²SCAN": 4.92, "PBEsol": 5.39, "LDA": 5.39}, "e33_C_per_m2": {"r²SCAN+rVV10": -0.34, "r²SCAN": -0.55, "PBEsol": -0.46, "LDA": 0.59}, "e31_C_per_m2": {"r²SCAN+rVV10": 1.3, "r²SCAN": -0.08, "PBEsol": 1.07, "LDA": 4.02}, "e32_C_per_m2": {"r²SCAN+rVV10": -1.65, "r²SCAN": -1.54, "PBEsol": -1.44, "LDA": -1.13}, "e15_C_per_m2": {"r²SCAN+rVV10": 0.1, "r²SCAN": -0.01, "PBEsol": 0.07, "LDA": 0.4}, "e24_C_per_m2": {"r²SCAN+rVV10": 0.88, "r²SCAN": 0.76, "PBEsol": 0.88, "LDA": 1.28}, "d33f_pm_per_V": {"r²SCAN+rVV10": -0.61, "r²SCAN": -1.3, "PBEsol": -0.99, "LDA": 1.67}, "C11_C22_C33_GPa": {"r²SCAN+rVV10": [312, 389, 399], "r²SCAN": [313, 381, 394], "PBEsol": [306, 373, 384], "LDA": [309, 418, 420]}, "C23_C13_C12_GPa": {"r²SCAN+rVV10": [134, 103, 141], "r²SCAN": [129, 99, 128], "PBEsol": [130, 105, 136], "LDA": [145, 108, 146]}, "C44_C55_C66_GPa": {"r²SCAN+rVV10": [63, 58, 85], "r²SCAN": [66, 55, 85], "PBEsol": [60, 56, 81], "LDA": [59, 53, 83]}, "gap_eV": {"r²SCAN+rVV10": 4.05, "r²SCAN": 4.08, "PBEsol": 3.6, "LDA": 3.67, "HSE06": 5.18}, "lattice_constants_A": {"r²SCAN+rVV10": [5.232, 5.064, 5.103], "r²SCAN": [5.251, 5.074, 5.114], "PBEsol": [5.218, 5.053, 5.09], "LDA": [5.148, 5.025, 5.05]}, "what_explains_them_in_r²SCAN+rVV10": {"angles_deg": [89.7, 89.7, 90.0], "volume_per_cation_site_A3": 33.8, "density_g_per_cm3": 5.721, "by_element": {"Sc": {"coordination": 6.2, "bond_A": 2.136, "bader_charge_e": 2.12, "mean_born_charge_e": 3.96, "shift_against_O_pm_per_MV_per_cm": 2.31, "shift_against_O_pm_per_percent_of_strain": -0.45}, "Zr": {"coordination": 6.6, "bond_A": 2.139, "bader_charge_e": 2.68, "mean_born_charge_e": 5.32, "shift_against_O_pm_per_MV_per_cm": 2.01, "shift_against_O_pm_per_percent_of_strain": -0.4}, "O": {"coordination": 3.4, "bond_A": 2.14, "bader_charge_e": -1.35, "mean_born_charge_e": -2.66}}, "mean_stress_in_the_plane_GPa": 0.0, "anions'_mean_polar_shift_A": 0.215, "vacancies'_and_guest_anions'_sites": [{"what": "anion vacancy", "bonded_sites": ["Sc", "Zr", "Zr"], "nearest_dopant_A": 2.0, "nearest_vacancy_A": 5.8}, {"what": "anion vacancy", "bonded_sites": ["Sc", "Zr", "Zr"], "nearest_dopant_A": 2.2, "nearest_vacancy_A": 5.8}], "effective_polar_frequency_per_cm": 262, "ions'_part_of_the_permittivity_33": {"linear": 40.3, "between fields of ±1 MV/cm": 43.8}, "with_the_ions_clamped": {"e33_C_per_m2": 0.52, "C33_GPa": 432}, "ions'_part_of_e33_C_per_m2": {"linear": -0.86, "between strains of ±0.5%": -0.86}}}, "tetragonal (P4₂/nmc)": {"orientation": "It has its fourfold axis in the film's plane.", "mean_static_permittivity": {"r²SCAN+rVV10": 38.5, "r²SCAN": 39.3, "PBEsol": 41.3, "LDA": 37.3}, "static_permittivity_normal_to_the_film": {"r²SCAN+rVV10": 46.9, "r²SCAN": 47.8, "PBEsol": 50.1, "LDA": 43.8}, "static_permittivity's_principal_values": {"r²SCAN+rVV10": [20.5, 40.9, 54.0], "r²SCAN": [20.3, 43.7, 53.9], "PBEsol": [21.8, 43.0, 59.0], "LDA": [22.3, 41.7, 47.9]}, "mean_optical_permittivity": {"r²SCAN+rVV10": 4.98, "r²SCAN": 4.94, "PBEsol": 5.42, "LDA": 5.46}, "gap_eV": {"r²SCAN+rVV10": 4.51, "r²SCAN": 4.51, "PBEsol": 4.01, "LDA": 3.95, "HSE06": 5.66}, "lattice_constants_A": {"r²SCAN+rVV10": [5.232, 5.064, 5.073], "r²SCAN": [5.251, 5.074, 5.093], "PBEsol": [5.218, 5.053, 5.066], "LDA": [5.148, 5.025, 5.012]}, "share_of_Hf_and_Zr_with_eight_bonds_of_those_that_vacancies_allow": {"r²SCAN+rVV10": 0.9, "r²SCAN": 0.81, "PBEsol": 0.86, "LDA": 1.0}, "what_explains_them_in_r²SCAN+rVV10": {"angles_deg": [90.1, 88.8, 90.0], "volume_per_cation_site_A3": 33.59, "density_g_per_cm3": 5.756, "by_element": {"Sc": {"coordination": 5.8, "bond_A": 2.132, "bader_charge_e": 2.12, "mean_born_charge_e": 3.95, "shift_against_O_pm_per_MV_per_cm": 1.36}, "Zr": {"coordination": 6.6, "bond_A": 2.152, "bader_charge_e": 2.69, "mean_born_charge_e": 5.36, "shift_against_O_pm_per_MV_per_cm": 1.75}, "O": {"coordination": 3.4, "bond_A": 2.15, "bader_charge_e": -1.35, "mean_born_charge_e": -2.68}}, "mean_stress_in_the_plane_GPa": 1.6, "anions'_mean_tetragonal_shift_along_a_b_c_A": [0.25, 0.0, 0.0], "vacancies'_and_guest_anions'_sites": [{"what": "anion vacancy", "bonded_sites": ["Sc", "Zr", "Zr", "Zr"], "nearest_dopant_A": 2.1, "nearest_vacancy_A": 5.8}, {"what": "anion vacancy", "bonded_sites": ["Sc", "Sc", "Zr", "Zr"], "nearest_dopant_A": 2.1, "nearest_vacancy_A": 5.8}], "effective_polar_frequency_per_cm": 233, "ions'_part_of_the_permittivity_33": {"linear": 41.9, "between fields of ±1 MV/cm": 41.9}}}, "monoclinic (P2₁/c)": {"orientation": "It has its long axis (when stress-free) along the film's normal and its twofold axis in the film's plane.", "mean_static_permittivity": {"r²SCAN+rVV10": 18.8, "r²SCAN": 19.3, "PBEsol": 19.7, "LDA": 18.4}, "static_permittivity_normal_to_the_film": {"r²SCAN+rVV10": 16.4, "r²SCAN": 16.9, "PBEsol": 17.2, "LDA": 16.1}, "static_permittivity's_principal_values": {"r²SCAN+rVV10": [16.1, 20.0, 20.2], "r²SCAN": [16.4, 20.5, 20.8], "PBEsol": [16.8, 21.0, 21.3], "LDA": [15.8, 19.3, 20.0]}, "mean_optical_permittivity": {"r²SCAN+rVV10": 4.78, "r²SCAN": 4.76, "PBEsol": 5.19, "LDA": 5.18}, "gap_eV": {"r²SCAN+rVV10": 3.92, "r²SCAN": 3.96, "PBEsol": 3.51, "LDA": 3.45, "HSE06": 5.04}, "lattice_constants_A": {"r²SCAN+rVV10": [5.232, 5.064, 5.299], "r²SCAN": [5.251, 5.074, 5.321], "PBEsol": [5.218, 5.053, 5.3], "LDA": [5.148, 5.025, 5.262]}, "what_explains_them_in_r²SCAN+rVV10": {"angles_deg": [98.7, 90.0, 90.0], "volume_per_cation_site_A3": 34.7, "density_g_per_cm3": 5.573, "by_element": {"Sc": {"coordination": 6.1, "bond_A": 2.122, "bader_charge_e": 2.11, "mean_born_charge_e": 3.91, "shift_against_O_pm_per_MV_per_cm": 0.54}, "Zr": {"coordination": 6.5, "bond_A": 2.131, "bader_charge_e": 2.67, "mean_born_charge_e": 5.23, "shift_against_O_pm_per_MV_per_cm": 0.47}, "O": {"coordination": 3.4, "bond_A": 2.131, "bader_charge_e": -1.34, "mean_born_charge_e": -2.62}}, "mean_stress_in_the_plane_GPa": -1.7, "vacancies'_and_guest_anions'_sites": [{"what": "anion vacancy", "bonded_sites": ["Sc", "Zr", "Zr"], "nearest_dopant_A": 2.0, "nearest_vacancy_A": 4.0}, {"what": "anion vacancy", "bonded_sites": ["Sc", "Zr", "Zr"], "nearest_dopant_A": 2.1, "nearest_vacancy_A": 4.0}], "effective_polar_frequency_per_cm": 354, "ions'_part_of_the_permittivity_33": {"linear": 11.8, "between fields of ±1 MV/cm": 11.8}}}}, "r²SCAN+rVV10_structure_of_the_polar_phase": {"cell_A": [[10.463, 0.0, 0.0], [0.0, 10.128, 0.0], [0.045, 0.049, 10.205]], "fractional_positions": {"Sc": "0.9811 0.9954 0.0007; 0.7732 0.4800 0.7312; 0.4874 0.4891 0.5034; 0.5116 0.2703 0.2698", "Zr": "0.9838 0.9909 0.5061; 0.0120 0.7585 0.7556; 0.0161 0.7625 0.2543; 0.9856 0.4992 0.9977; 0.9884 0.4953 0.4965; 0.0164 0.2588 0.7534; 0.0156 0.2555 0.2491; 0.7567 0.9885 0.7529; 0.7649 0.9952 0.2578; 0.7428 0.7650 0.0157; 0.7344 0.7550 0.5006; 0.7630 0.4887 0.2511; 0.7562 0.2603 0.9913; 0.7366 0.2571 0.4988; 0.4837 0.9750 0.9737; 0.4864 0.0003 0.4934; 0.4900 0.7479 0.7252; 0.5115 0.7552 0.2493; 0.4895 0.4839 0.0077; 0.5143 0.2611 0.7521; 0.2548 0.9977 0.7454; 0.2701 0.9966 0.2454; 0.2319 0.7576 0.0034; 0.2342 0.7591 0.4989; 0.2692 0.4898 0.7558; 0.2675 0.4911 0.2537; 0.2355 0.2582 0.0080; 0.2357 0.2611 0.5013", "O": "0.8564 0.8660 0.8802; 0.8798 0.8561 0.6318; 0.8668 0.8580 0.3809; 0.8813 0.8582 0.1313; 0.9028 0.6096 0.8324; 0.8258 0.5922 0.5684; 0.9304 0.5921 0.3204; 0.8150 0.5904 0.0748; 0.8727 0.3629 0.8693; 0.8900 0.3566 0.6206; 0.8654 0.3555 0.3707; 0.8928 0.3631 0.1205; 0.9095 0.1090 0.8367; 0.8180 0.0924 0.5866; 0.9284 0.0961 0.3372; 0.8189 0.1048 0.0954; 0.6105 0.8367 0.8673; 0.6288 0.8889 0.6228; 0.6128 0.8881 0.3724; 0.6326 0.9087 0.1159; 0.5886 0.6400 0.5955; 0.6830 0.6597 0.3224; 0.5771 0.6486 0.0793; 0.6230 0.3901 0.8748; 0.6389 0.3784 0.6277; 0.6196 0.3995 0.3789; 0.6375 0.3598 0.1242; 0.6488 0.1197 0.8816; 0.5741 0.1489 0.5905; 0.6717 0.1515 0.3355; 0.3554 0.8570 0.8661; 0.3790 0.8658 0.6135; 0.3625 0.8589 0.3663; 0.3878 0.8524 0.1136; 0.4402 0.5893 0.8361; 0.3345 0.6124 0.5992; 0.4291 0.5984 0.3331; 0.3212 0.5921 0.0783; 0.3693 0.3531 0.8812; 0.3850 0.3575 0.6321; 0.3653 0.3629 0.3834; 0.3870 0.3557 0.1328; 0.4257 0.0852 0.8106; 0.3170 0.0954 0.5696; 0.4308 0.0965 0.3241; 0.3484 0.0973 0.0682; 0.1079 0.8942 0.8748; 0.1312 0.8906 0.6244; 0.1151 0.8960 0.3768; 0.1393 0.8914 0.1276; 0.1731 0.6510 0.8318; 0.0719 0.6567 0.5791; 0.1779 0.6543 0.3309; 0.0659 0.6609 0.0775; 0.1176 0.3938 0.8768; 0.1389 0.3970 0.6257; 0.1147 0.3899 0.3740; 0.1377 0.3956 0.1258; 0.1783 0.1585 0.8301; 0.0708 0.1541 0.5831; 0.1831 0.1587 0.3229; 0.0784 0.1528 0.0798"}}, "notes_on_the_results": {"doubts": ["In LDA the polar cell lies 37% of the way from the pure phase to the tetragonal phase, so its piezoelectric constants can be far from an undistorted one's.", "The methods disagree widely on the polar phase's e33, in C/m²: from -0.55 to 0.59."]}, "run_times": ["one phase's search with PET-MAD, and its r²SCAN+rVV10 relaxations in our DFT code, 3 runs (94 atoms): 1,058 to 1,535 s each on 4 vCPUs (AMD EPYC).", "one phase's search with PET-MAD, and its r²SCAN+rVV10 relaxations in our DFT code, 3 runs (94 atoms): 1,934 to 2,224 s each on 8 vCPUs (AMD EPYC).", "one phase's r²SCAN+rVV10 relaxations in our DFT code as a clamped film, with starts and steps from PET-MAD, 3 runs (94 atoms): 224 to 337 s each on 8 vCPUs (Intel Xeon).", "r²SCAN+rVV10 relaxations and responses to fields and strains, for 3 phases, in our DFT code (94 atoms): 3,317 s on 16 vCPUs (Intel Xeon).", "the phases relaxed again in r²SCAN, in our DFT code, with steps from PET-MAD (94 atoms): 237 s on 8 vCPUs (Intel Xeon).", "r²SCAN relaxations and responses to fields and strains, for 3 phases, in our DFT code (94 atoms): 1,173 s on 16 vCPUs (AMD EPYC).", "the phases relaxed again in PBEsol, in our DFT code, with steps from PET-MAD (94 atoms): 175 s on 8 vCPUs (AMD EPYC).", "PBEsol relaxations and responses to fields and strains, for 3 phases, in our DFT code (94 atoms): 1,013 s on 16 vCPUs (AMD EPYC).", "the phases relaxed again in LDA, in our DFT code, with steps from PET-MAD (94 atoms): 271 s on 8 vCPUs (Intel Xeon).", "LDA relaxations and responses to fields and strains, for 3 phases, in our DFT code (94 atoms): 1,195 s on 16 vCPUs (AMD EPYC 9755).", "HSE06 single points in our DFT code, with a search for lower electronic states (94 atoms): 23 s on one H100."]}